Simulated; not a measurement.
{"formula": "SrFeRuO6", "space_group": "P312", "property": "surface energy and band edges", "of": {"face": "(1 1 -2 2)", "termination": "O, with 2 O at 0.74 Å beneath it as cut"}, "method": {"name": "r²SCAN+U (U = 2.5 eV on Fe) on a slab, with HSE06 for the band edges that are marked so", "program": "dft", "known_error": "Magnets with a gap are untested, and on ten faces of other crystals ionisation energies were on average 0.8 eV too low in r²SCAN and 0.4 eV off in HSE06, and up to 1.7 and 1.1 too low. No slab in those tests had a U."}, "notes": ["The slab was started in the crystal's magnetic order, and no other was tried at the face.", "The moments are sizes, for each element's outermost atoms, however deep those lie. Each is within a sphere whose radius is about 0.4 of its atom's shortest bond, so a change in that bond at the face changes the value by that alone.", "The cut isn't flat, but goes round some atoms.", "The cut breaks 6.2 Sr–O (2.51 Å), 3.1 Fe–O (1.85 Å) and 3.1 Ru–O (1.93 Å) bonds per nm², for the two new faces together.", "With a U, the d or f electrons at a face may have several states, and no other was sought.", "The slab is bare and stoichiometric. A learned potential (PET-OMat) chose its cut and starting positions, from which r²SCAN+U relaxed it, with its middle held. A reconstruction may have been missed.", "The remaining notes are on the crystal's structure and ground state.", "r²SCAN+U can choose the wrong magnetic order, or give one to a crystal that really has none."], "caution": "Some of these results are doubtful; see the notes after them.", "values": {"surface_energy_J_per_m2": 0.58, "ionisation_energy_eV": 6.04, "electron_affinity_eV": 5.5, "ionisation_energy_hse06_eV": 7.01, "electron_affinity_hse06_eV": 5.34, "gap_at_face_eV": 0.53, "tensile_surface_stress_averaged_over_directions_N_per_m": 0.6, "outer_atoms_move_out_from_slab_middle_A": {"O": -0.18}, "moment_within_spheres_of_topmost_atoms_μB": {"Fe": 3.08, "Ru": 0.06}, "their_moment_within_spheres_in_the_crystal_μB": {"Fe": 2.57, "Ru": 1.48}}, "structure": {"cell": {"a": 5.055, "c": 5.324}, "sites": [["Sr", "1a", 0, 0, 0], ["Fe", "1d", "1/3", "2/3", 0.5], ["Ru", "1f", "2/3", "1/3", 0.5], ["O", "6l", 0.3749, -0.0121, 0.6965]], "relaxed_in": "r²SCAN+U (U = 2.5 eV on Fe)", "starting_structure": "a calculated one from the Alexandria database", "slab": {"atoms": 162, "thickness_A": 16.5, "surface_cell": {"a": 8.76, "b": 14.68, "gamma": 90.0}}}, "ground_state": {"method": "r²SCAN+U", "program": "dft", "energy_above_hull_meV_per_atom": 74, "magnetic_order": "antiferromagnetic"}, "notes_on_the_results": {"notes": ["Relaxing moves O atoms by up to 1.3 Å, so the values are of a face that has rearranged, and may no longer end as it was cut.", "The remaining notes are on the crystal's structure and ground state.", "The crystal has moments on Ru, which has no U, and in our tests on such compounds the gap in r²SCAN+U was typically a third of HSE06's.", "The ground state leaves out spin–orbit coupling, which is strong on Ru, and can change or remove the moments, and with them the order and any gap."]}, "run_times": {"this_property": ["The learned potential PET-OMat, first guess at the structure, which DFT may not use (18 atoms): 9 s on 4 vCPUs (AMD EPYC).", "The learned potential PET-OMat, screening and relaxations of candidate slabs, 4 runs: from 98 s (at most 96 atoms, 1 face) to 7.0 min (at most 200 atoms, 5 faces) on 16 vCPUs (AMD EPYC), summing to 18 min.", "r²SCAN+U relaxation in a fixed cell, 7 runs (spin-polarised, cell with vacuum): from 4.0 min (72 atoms, 10 k-points, 10 steps) to 15 min (108 atoms, 24 k-points, 7 steps) on 16 vCPUs (AMD EPYC), summing to 60 min.", "r²SCAN+U single point, 16 runs (spin-polarised): from 25 s (18 atoms, 168 k-points) to 31 min (108 atoms, 44 k-points, cell with vacuum) on 16 vCPUs (AMD EPYC), summing to 95 min.", "r²SCAN+U single point with band energies, 3 runs (spin-polarised, cell with vacuum): from 8.1 min (126 atoms, 12 k-points, bands at 14 k-points) to 18 min (108 atoms, 44 k-points, bands at 22 k-points) on 16 vCPUs (AMD EPYC), summing to 42 min.", "r²SCAN+U single point with band energies, 2 runs (18 atoms, bands at 1 k-point, spin-polarised): 11 s (32 k-points) and 20 s (108 k-points) on 4 vCPUs (AMD EPYC).", "HSE06 single point with band energies (18 atoms, 32 k-points, bands at 2 k-points, spin-polarised): 63 s on 16 vCPUs (AMD EPYC).", "HSE06 single point, 3 runs (spin-polarised, cell with vacuum): from 7.2 min (90 atoms, 4 k-points) to 19 min (108 atoms, 4 k-points) on 16 vCPUs, summing to 41 min.", "Together these used 69 vCPU-hours.", "These runs were for 4 cuts of its faces together."]}}